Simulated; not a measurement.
{"formula": "Sc3Ru2PdSn3", "space_group": "P-62m", "property": "relaxed structure and formation energy", "method": {"name": "r²SCAN", "program": "dft", "known_error": "On alloys and other crystals with few anions or none in our tests, it missed measured formation enthalpies by 0.05 eV per atom and volumes by 1.5% on average. Its competing phases and elements may have used any of our builds. Put on one zero, their energies agreed within 0.13 meV per atom in nine of ten, but about one magnetic run in fifty ended in another state."}, "notes": ["A learned potential took the relaxation's first steps, and DFT finished it. No distortion of lower symmetry was looked for, except any that an order of spins or orbitals brings, so the crystal may be unstable against one.", "The values with spin–orbit coupling rest on a further run, with no atom moved. All the others leave it out.", "The hull is built from a list of measured and predicted phases of these elements, in the same method. Most of those were relaxed by a learned potential and then loosely by DFT, which in a few left the potential's cell as it was.", "In our tests the cohesive energies of 22 transition metals missed by 0.4 eV per atom on average, and a compound carries its elements' errors in proportion.", "The states at the Fermi level are averaged over about 0.1 eV.", "Our list of phases has no other structure of this formula, so none was compared.", "r²SCAN puts grey tin, the reference for Sn, about 0.1 eV per atom too far below white tin, the metal (against the real difference in Mehl et al., arXiv:2010.07168). So a metal's formation energy can be about 0.1 eV too high for each Sn atom, as our fit to measured intermetallics also finds, with a wide scatter. That changes its energy above the hull only where elemental Sn is a competing phase."], "structure": {"cell": {"a": 7.574, "c": 3.41}, "sites": [["Sc", "3f", 0.3928, 0, 0], ["Ru", "2d", "1/3", "2/3", 0.5], ["Pd", "1a", 0, 0, 0], ["Sn", "3g", 0.7178, 0, 0.5]], "relaxed_in": "r²SCAN", "before_relaxation": {"source": "a calculated one from the Alexandria database", "space_group": "P-62m", "cell": {"a": 7.583, "c": 3.461}, "sites": [["Sc", "3f", 0.3938, 0, 0], ["Ru", "2d", "1/3", "2/3", 0.5], ["Pd", "1a", 0, 0, 0], ["Sn", "3g", 0.7193, 0, 0.5]]}}, "values": {"formation_energy_eV_per_atom": -0.656, "energy_above_hull_meV_per_atom": 75, "cohesive_energy_eV_per_atom": 4.94, "band_gap_eV": 0.0, "states_at_fermi_level_per_eV_per_atom": 0.73, "unenhanced_sommerfeld_coefficient_mJ_per_K2_per_mol_of_atoms": 1.72, "density_g_per_cm3": 7.84, "volume_Å3_per_atom": 18.82, "magnetic_order": "none", "formation_energy_with_spin_orbit_eV_per_atom": -0.655, "band_gap_with_spin_orbit_eV": 0.0, "states_at_fermi_level_with_spin_orbit_per_eV_per_atom": 0.73, "dimensions_of_bonding": 3, "is_polar": false, "nearest_neighbours_Å": {"Pd–Sn": 2.73, "Ru–Sn": 2.74, "Sc–Ru": 2.89}, "neighbours": {"Sc": "4 Ru at 2.89 Å, 1 Pd at 2.98 Å, 6 Sn (2 at 2.99 and 4 at 3.16 Å) and 2 Sc at 3.41 Å", "Ru": "3 Sn at 2.74 Å, 6 Sc at 2.89 Å and 2 Ru at 3.41 Å", "Pd": "6 Sn at 2.73 Å and 3 Sc at 2.98 Å", "Sn": "2 Pd at 2.73 Å, 2 Ru at 2.74 Å, 6 Sc (2 at 2.99 and 4 at 3.16 Å) and 2 Sn at 3.41 Å"}, "shortest_distances_of_other_pairs_Å": {"Pd–Pd": 3.41}, "lowest_mixture_of_other_formulas": [{"formula": "ScRuSn", "space_group": "I4/mmm", "share_of_atoms": 0.667, "formation_energy_eV_per_atom": -0.657, "structure_is_from": "OQMD"}, {"formula": "ScPdSn", "space_group": "P-62c", "share_of_atoms": 0.333, "formation_energy_eV_per_atom": -0.879, "structure_is_from": "the Materials Project"}], "energy_above_that_mixture_meV_per_atom": 75}, "notes_on_the_results": {"notes": ["The formation energy is relative to hcp Sc (ferromagnetic in r²SCAN, unlike the real metal; the moments lower that metal by about 40 meV per Sc atom), hcp Ru, fcc Pd (ferromagnetic in r²SCAN, unlike the real metal; the moments lower that metal by about 10 meV per Pd atom) and grey Sn.", "No lower state came from starting with parallel or opposed spins. The first, coarse run had moments, which died in the relaxation."]}, "run_times": {"relaxation_and_ground_state": ["The learned potential PET-MAD, first guess at the structure, which DFT may not use (9 atoms): 8 s on 4 vCPUs (AMD EPYC).", "r²SCAN single point, 10 runs: from 12 s (9 atoms, 250 k-points, light settings) to 40 s (18 atoms, 5×5×5 k-mesh, spin-polarised, light settings) on 4 vCPUs (AMD EPYC), summing to 3.9 min.", "r²SCAN single point (18 atoms, 180 k-points, spin-polarised, light settings): 30 s on 16 vCPUs (AMD EPYC).", "r²SCAN relaxation, 3 runs (9 atoms, 4 steps): from 13 s to 15 s (both of those: 275 k-points, spin-polarised) on 16 vCPUs (AMD EPYC), summing to 42 s.", "r²SCAN single point with band energies (9 atoms, 324 k-points, bands at 140 k-points): 13 s on 16 vCPUs (AMD EPYC).", "r²SCAN single point with density of states (9 atoms, 144 k-points, 1,152-point k-mesh for the density of states): 24 s on 4 vCPUs (AMD EPYC).", "r²SCAN+SOC single point with density of states (9 atoms, 144 k-points, 1,152-point k-mesh for the density of states): 19 s on 16 vCPUs (AMD EPYC).", "Together these used 45 vCPU-minutes."]}}